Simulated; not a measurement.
{"formula": "MgAg2Ga", "space_group": "P6_3/mmc", "property": "relaxed structure and formation energy", "method": {"name": "r²SCAN", "program": "dft", "known_error": "On alloys and other crystals with few anions or none in our tests, it missed measured formation enthalpies by 0.05 eV per atom and volumes by 1.5% on average. Its competing phases and elements may have used any of our builds. Put on one zero, their energies agreed within 0.13 meV per atom in nine of ten, but about one magnetic run in fifty ended in another state."}, "notes": ["A learned potential took the relaxation's first steps, and DFT finished it. No distortion of lower symmetry was looked for, except any that an order of spins or orbitals brings, so the crystal may be unstable against one.", "The hull is built from a list of measured and predicted phases of these elements, in the same method. Most of those were relaxed by a learned potential and then loosely by DFT, which in a few left the potential's cell as it was.", "In our tests the cohesive energies of 22 transition metals missed by 0.4 eV per atom on average, and a compound carries its elements' errors in proportion.", "The states at the Fermi level are averaged over about 0.1 eV.", "The formation energy is relative to hcp Mg, fcc Ag and α-Ga."], "values": {"formation_energy_eV_per_atom": -0.118, "energy_above_hull_meV_per_atom": 9, "cohesive_energy_eV_per_atom": 2.69, "band_gap_eV": 0.0, "states_at_fermi_level_per_eV_per_atom": 0.25, "unenhanced_sommerfeld_coefficient_mJ_per_K2_per_mol_of_atoms": 0.59, "density_g_per_cm3": 7.03, "volume_Å3_per_atom": 18.29, "magnetic_order": "none", "dimensions_of_bonding": 3, "is_polar": false, "nearest_neighbours_Å": {"Ag–Ga": 2.67, "Mg–Ag": 2.88}, "neighbours": {"Mg": "8 Ag (2 at 2.88 and 6 at 2.92 Å) and 6 Ga at 3.34 Å", "Ag": "3 Ga at 2.67 Å, 4 Ag (1 at 2.80 and 3 at 2.96 Å) and 4 Mg (1 at 2.88 and 3 at 2.92 Å)", "Ga": "6 Ag at 2.67 Å and 6 Mg at 3.34 Å"}, "lowest_mixture_of_other_formulas": [{"formula": "MgAg3", "space_group": "Cmcm", "share_of_atoms": 0.617, "formation_energy_eV_per_atom": -0.13, "structure_is_by_analogy": true}, {"formula": "Mg2Ga5", "space_group": "I4/mmm", "share_of_atoms": 0.335, "formation_energy_eV_per_atom": -0.137, "structure_is_from": "the Materials Project"}, {"formula": "Ag7Ga2", "space_group": "P-62m", "share_of_atoms": 0.048, "formation_energy_eV_per_atom": -0.014, "structure_is_by_analogy": true}], "energy_above_that_mixture_meV_per_atom": 9}, "structure": {"cell": {"a": 4.442, "c": 8.564}, "sites": [["Mg", "2c", "1/3", "2/3", 0.25], ["Ag", "4f", "1/3", "2/3", 0.5866], ["Ga", "2a", 0, 0, 0]], "relaxed_in": "r²SCAN", "before_relaxation": {"source": "a calculated one from the Open Quantum Materials Database", "space_group": "P6_3/mmc", "cell": {"a": 4.5, "c": 8.653}, "sites": [["Mg", "2c", "1/3", "2/3", 0.25], ["Ag", "4f", "1/3", "2/3", 0.5872], ["Ga", "2a", 0, 0, 0]]}}, "notes_on_the_results": {"notes": ["Another structure of this formula, one from the Materials Project in space group Fm-3m, lies 1 meV per atom below the crystal, which counts as a tie, and its volume is about 8% smaller.", "The relaxed crystal is itself among the listed phases, one built by analogy with a form of MgAu₂Ga.", "No lower state came from starting with parallel spins."]}, "run_times": {"relaxation_and_ground_state": ["The learned potential PET-MAD, first guess at the structure, which DFT may not use (8 atoms): 15 s on 4 vCPUs (AMD EPYC).", "r²SCAN single point, 5 runs (8 atoms): from 11 s (75 k-points, spin-polarised) to 24 s (256 k-points, spin-polarised, light settings) on 4 vCPUs (Intel Xeon), summing to 79 s.", "r²SCAN relaxation (8 atoms, 405 k-points, 5 steps): 20 s on 4 vCPUs (Intel Xeon).", "r²SCAN relaxation (8 atoms, 726 k-points, 6 steps): 8 s on 16 vCPUs (AMD EPYC).", "r²SCAN single point with band energies (8 atoms, 405 k-points, bands at 147 k-points): 35 s on 4 vCPUs (Intel Xeon).", "Together these used 12 vCPU-minutes."]}}